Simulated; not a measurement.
{"formula": "MoRu3", "space_group": "P6_3/mmc", "property": "optical response and colour of a metal", "method": {"name": "r²SCAN", "program": "dft", "known_error": "In our tests on 21 metals, its reflectance near 633 nm missed the measured one by 4 percentage points in the median, but by 19 to 28 in copper, TiN and AuAl₂, and in an earlier test by 38 in VN."}, "notes": ["The spectrum is that of independent particles, without local fields or spin–orbit coupling. The free electrons' damping isn't calculated, but taken as 0.1 eV. The transitions between bands are smeared by 0.1 eV, and their lifetimes, which would smooth peaks and dips, are left out.", "A reflectance is a flat surface's at normal incidence, and the colour is that of its mirror reflection in daylight. They and ε are means over polarisations. The film is free-standing and has that mean ε, and the sunlight is AM1.5G. The sphere is far smaller than the wavelength, and a value for a range is a mean over photon energy. The dip is the lowest clear local minimum from 390 to 750 nm, and its place is only rough.", "The lowest plasmon is taken as the first energy at which ε₁ rises through zero with an ε₂ under 2, or under 5 if that zero is sharp. The strongest peak of energy loss can lie far higher. Over 8 eV ε₁ often grazes zero, so the plasmon can be many eV wide, and another zero could have counted. Its energy hasn't been tested against measurement."], "values": {"unscreened_plasma_energy_of_free_electrons_eV": 6.08, "least_unscreened_plasma_energy_over_polarisations_eV": 5.28, "polarisation_of_plasmon_and_onset": "along c", "lowest_plasmon_eV": 10.97, "interband_onset_eV": null, "reflectance_percent": {"450 nm": 67, "550 nm": 63, "633 nm": 63, "650 nm": 63}, "permittivity_at_633_nm": {"ε1": 6.0, "ε2": 43}, "dip_in_reflectance": {"wavelength_nm": 740, "reflectance_percent": 63}, "interband_ε2": {"0.5 eV": 123, "0.75 eV": 51, "1 eV": 55, "1.25 eV": 48, "1.5 eV": 39, "2 eV": 43, "3 eV": 43, "5 eV": 10}, "colour_CIELAB": {"L*": 84, "a*": 1, "b*": -3, "C*": 3}, "sunlight_absorbed_by_an_opaque_piece_percent": 31, "daylight_through_a_10_nm_film_percent": 9, "width_of_hyperbolic_range_eV": 0.0, "absorption_of_a_small_sphere_in_water_um2_per_um3": {"400 to 700 nm": 5.9, "700 to 1350 nm": 3.0}, "mean_interband_ε2_from_800_to_2500_nm": 57}, "structure": {"cell": {"a": 5.462, "c": 4.325}, "sites": [["Mo", "2c", "1/3", "2/3", 0.25], ["Ru", "6h", 0.8333, 0.6666, 0.25]], "relaxed_in": "r²SCAN", "starting_structure": "a calculated one from the Materials Project"}, "ground_state": {"method": "r²SCAN", "program": "dft", "energy_above_hull_meV_per_atom": 0, "magnetic_order": "none"}, "notes_on_the_results": {"notes": ["The free electrons' plasma energy is 6.08 eV (5.3 across c and 7.4 along c). The plasmon is given for light polarised along c, where the crystal conducts best. That polarisation's ε₁ first rises through zero at 1.58 eV, but with an ε₂ of 34 that is too damped to count as a plasmon. The lowest zero that is sharp, or has little loss, is the plasmon at 10.97 eV.", "For light polarised along c, the ε₂ of the transitions between bands is already over 1 at 0.3 eV, the lowest energy that is looked at, so no onset is given. A clear window, in which it stays under 1 just above the plasmon, is looked for only where the plasmon lies under 5 eV.", "At 633 nm, depending on the polarisation, it reflects 62% across c and 66% along c, a contrast of 4 points.", "The absorption of a small sphere of it in water has no strong, clear peak between 0.5 and 5 eV, but rises to 27 μm² per μm³ by 5 eV. The sphere's plasmon needs ε₁ near −3.5 and a small ε₂.", "From 1.96 eV to 2.74 eV, ε₁ is negative for one polarisation and positive for another, and that is the widest of several such stretches. But to count as hyperbolic it has to be larger in size than ε₂ in both, and no such range is 0.05 eV wide. Within that stretch it comes nearest at 2.50 eV, where ε is 7.8 + 47i across c and −6.3 + 39i along c."]}, "run_times": {"this_property": ["r²SCAN single point with independent-particle optics (8 atoms, 640 k-points, 76 empty bands): 34 min on 4 vCPUs (AMD EPYC)."]}}